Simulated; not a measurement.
{"formula": "Y2Cu4ZnSi3", "space_group": "P-4m2", "property": "relaxed structure and formation energy", "method": {"name": "r²SCAN", "program": "dft", "known_error": "On alloys and other crystals with few anions or none in our tests, it missed measured formation enthalpies by 0.05 eV per atom and volumes by 1.5% on average. Its competing phases and elements may have used any of our builds. Put on one zero, their energies agreed within 0.13 meV per atom in nine of ten, but about one magnetic run in fifty ended in another state."}, "notes": ["A learned potential took the relaxation's first steps, and DFT finished it. No distortion of lower symmetry was looked for, except any that an order of spins or orbitals brings, so the crystal may be unstable against one.", "The hull is built from a list of measured and predicted phases of these elements, in the same method. Most of those were relaxed by a learned potential and then loosely by DFT, which in a few left the potential's cell as it was.", "In our tests the cohesive energies of 22 transition metals missed by 0.4 eV per atom on average, and a compound carries its elements' errors in proportion.", "The states at the Fermi level are averaged over about 0.1 eV.", "A label such as Cu1 counts that element's sites, in the structure's order.", "The formation energy is relative to hcp Y (ferromagnetic in r²SCAN, unlike the real metal; the moments lower that metal by about 40 meV per Y atom), fcc Cu, hcp Zn and diamond Si.", "Our list of phases has no other structure of this formula, so none was compared."], "structure": {"cell": {"a": 3.98, "c": 9.946}, "sites": [["Y", "2g", 0, 0.5, 0.2445], ["Cu", "1a", 0, 0, 0], ["Cu", "1b", 0.5, 0.5, 0], ["Cu", "2g", 0, 0.5, 0.6365], ["Zn", "1c", 0.5, 0.5, 0.5], ["Si", "1d", 0, 0, 0.5], ["Si", "2g", 0, 0.5, 0.8678]], "relaxed_in": "r²SCAN", "before_relaxation": {"source": "a calculated one from the Alexandria database", "space_group": "P-4m2", "cell": {"a": 3.998, "c": 10.079}, "sites": [["Y", "2g", 0, 0.5, 0.2431], ["Cu", "1a", 0, 0, 0], ["Cu", "1b", 0.5, 0.5, 0], ["Cu", "2g", 0, 0.5, 0.6378], ["Zn", "1c", 0.5, 0.5, 0.5], ["Si", "1d", 0, 0, 0.5], ["Si", "2g", 0, 0.5, 0.8671]]}}, "values": {"formation_energy_eV_per_atom": -0.555, "energy_above_hull_meV_per_atom": 9, "cohesive_energy_eV_per_atom": 4.48, "band_gap_eV": 0.0, "states_at_fermi_level_per_eV_per_atom": 0.3, "unenhanced_sommerfeld_coefficient_mJ_per_K2_per_mol_of_atoms": 0.71, "density_g_per_cm3": 6.13, "volume_Å3_per_atom": 15.75, "magnetic_order": "none", "dimensions_of_bonding": 3, "is_polar": false, "nearest_neighbours_Å": {"Cu–Si": 2.3, "Cu–Zn": 2.41, "Y–Si": 3.03}, "neighbours": {"Y": "6 Si (4 at 3.03 and 2 at 3.23 Å), 8 Cu (4 at 3.05 and 4 at 3.14 Å) and 2 Zn at 3.23 Å [1 more Si at 3.75 Å]", "Cu1 and Cu2": "4 Si at 2.38 Å, 4 Cu at 2.81 Å and 4 Y at 3.14 Å", "Cu3": "3 Si (1 at 2.30 and 2 at 2.41 Å), 2 Zn at 2.41 Å and 4 Y at 3.05 Å", "Zn": "4 Cu at 2.41 Å, 4 Si at 2.81 Å and 4 Y at 3.23 Å [distorted cuboctahedron]", "Si1": "4 Cu at 2.41 Å, 4 Zn at 2.81 Å and 4 Y at 3.23 Å [distorted cuboctahedron]", "Si2": "5 Cu (1 at 2.30 and 4 at 2.38 Å) and 4 Y at 3.03 Å"}, "shortest_distances_of_other_pairs_Å": {"Si–Si": 3.85, "Y–Y": 3.98, "Zn–Zn": 3.98}, "lowest_mixture_of_other_formulas": [{"formula": "YCu2Si2", "space_group": "I4/mmm", "share_of_atoms": 0.643, "formation_energy_eV_per_atom": -0.632, "structure_is_from": "the Materials Project"}, {"formula": "YCu2Zn3", "space_group": "P6/mmm", "share_of_atoms": 0.171, "formation_energy_eV_per_atom": -0.342, "structure_is_by_analogy": true}, {"formula": "YCuSi", "space_group": "P6_3/mmc", "share_of_atoms": 0.129, "formation_energy_eV_per_atom": -0.736, "structure_is_from": "the Materials Project"}, {"formula": "Cu3Zn", "space_group": "Pm-3m", "share_of_atoms": 0.057, "formation_energy_eV_per_atom": -0.076, "structure_is_by_analogy": true}], "energy_above_that_mixture_meV_per_atom": 9}, "notes_on_the_results": {"notes": ["No lower state came from starting with parallel or opposed spins."]}, "run_times": {"relaxation_and_ground_state": ["The learned potential PET-MAD, first guess at the structure, which DFT may not use (10 atoms): 14 s on 4 vCPUs (AMD EPYC).", "r²SCAN single point, 11 runs: from 10 s (10 atoms, 196 k-points, light settings) to 49 s (20 atoms, 98 k-points, spin-polarised, light settings) on 4 vCPUs (AMD EPYC), summing to 3.8 min.", "r²SCAN single point, 2 runs (20 atoms, spin-polarised, light settings): 18 s (100 k-points) and 25 s (128 k-points) on 16 vCPUs (AMD EPYC).", "r²SCAN relaxation (10 atoms, 256 k-points, 5 steps): 25 s on 4 vCPUs (AMD EPYC).", "r²SCAN relaxation (10 atoms, 588 k-points, 4 steps): 11 s on 16 vCPUs (AMD EPYC).", "r²SCAN single point with band energies (10 atoms, 294 k-points, bands at 149 k-points): 15 s on 16 vCPUs (AMD EPYC).", "Together these used 36 vCPU-minutes."]}}